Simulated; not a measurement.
{"material": "amorphous SiO₂/largely crystalline HfO₂ with an oxide layer of 75% Ti and 25% Hg", "family": "dipole layers between amorphous silica and largely crystalline hafnia", "design": {"dopant": "Ti", "codopant": "Hg", "share": 25}, "added_cations_1e14_per_cm2": {"Hg": 1.81, "Ti": 5.44}, "method": "Learned potentials made this structure. NEP89 quenched the two films, and PET-MAD relaxed them, and then, with every mass set to 25 u, melted the middle of the stack at 5000 K, held it at 3200 K for 4.5 ps, cooled it to 1400 K in 9 ps and then to 100 K, and relaxed it. r²SCAN at 500 eV (PAW, Γ point, dipole correction) then relaxed it for up to 12 steps, towards 0.12 eV/Å. Atoms tagged 0 stayed where the potentials put them, and those tagged 2 moved as one body. The undoped stacks' and crystalline oxides' values were calculated beforehand in the DFT code, with the same PAW files. A threshold shift is the vacuum step of a blank, which is the same stack with a layer of HfO₂, less this stack's.", "check_against_measurements": "This method missed its check: for six elements, differences between mean shifts were 0.32 V off, where 0.25 was allowed and predicting no change gives 0.44. That supports a large change's direction, and not its size. The other quantities are unchecked. No measured shift was compared for Hg. Measured with Ti alone, in other stacks: about +0.25 V for 1 nm of its oxide (Maeng et al., Applied Physics Letters 96, 082905, 2010).", "limits": "There is no silicon channel, gate metal or fixed charge, and the layer was put at the interface by hand. The potentials have no explicit long-range electrostatics. PET-MAD's energies favour large dipoles more than r²SCAN's do, so it probably exaggerates differences between layers. The slab's free faces can set its gap. The melt's height is fixed by an assumed volume for each oxide, which the added thickness mostly repeats.", "note": "This is one small glass. Its step scatters from glass to glass by 0.6 to 1.2 V, depending on the layer, so only the mean of many is a prediction. A state's shares are as the DFT code divides it among the atoms, and another division would give other shares.", "zero_of_the_shifts": "The blank only adds HfO₂ to HfO₂, which should shift nothing, yet its vacuum step lies 0.26 ± 0.05 V from that of the stack with no layer, for an unknown cause. So the zero of these shifts is unsure by about that much, and those from the blank were mostly more negative than the measured ones.", "threshold_shift_of_all_cells_V": {"mean": -0.39, "standard_error": 0.068, "cells": 112, "mean_from_the_stack_with_no_layer": -0.12}, "r2SCAN": {"vacuum_step_hafnia_less_silica_eV": -1.487, "slab_gap_eV": 2.803, "highest_filled_state_shares": {"O": 0.94, "Si": 0.0, "Hf": 0.03, "Ti": 0.01, "Hg": 0.01}, "lowest_empty_state_shares": {"O": 0.46, "Si": 0.03, "Hf": 0.02, "Ti": 0.08, "Hg": 0.41}, "threshold_shift_V": -0.899, "largest_force_left_eV_per_angstrom": 0.665, "dopants": {"Hg": {"effective_coordination_number": 3.71, "oxygen_bond_angstrom": 2.239, "share_of_its_oxygens_on_Si": 0.5, "share_of_its_oxygens_on_Hf": 0.62}, "Ti": {"effective_coordination_number": 4.47, "oxygen_bond_angstrom": 1.877, "share_of_its_oxygens_on_Si": 0.16, "share_of_its_oxygens_on_Hf": 0.8}}, "Si_O_Si_bridges": 44, "oxygens_on_one_Si": 9, "O_O_bonds": 0}, "structure_from_the_learned_potentials": {"cell_angstrom": [10.5, 10.5, 29.0], "elements": "O Si Si Si O O O Si O O O Si Si O Si O Si Si Si O Si O O Si O O O Si Si O O O O O Si O O Si O O Si O O O O Si O O Si O O O O Si O Si O O O Si Si O O Si O O O O O O O O Hf O O Hf O O O O Hf O O Hf Hf O Hf O O O Hf O Hf O O O O O Hf O Hf O O O Hf O O Hf O O Hf Hf O O Hf O O O O Hf Hf O O O O Hf O Hf O O Hf O O O Hf O O O Hf O Hf O O Hf O O O Ti O O O O O O Ti Hg O Ti Hg Ti O Ti O O O Ti", "tags": "1110001111100100011011100101100111000101100000110010101100000111001000012121221112122112221111122121211122121111212222112211112222121122222211211111111111111111111111", "positions_angstrom": [[3.712, 4.196, 12.855], [4.7, 3.878, 11.586], [6.402, 7.369, 9.23], [1.159, 3.825, 6.059], [6.919, 7.622, 6.074], [6.469, 1.469, 6.296], [10.223, 4.165, 9.995], [9.174, 3.565, 11.082], [1.631, 8.574, 13.037], [7.741, 10.472, 11.015], [9.615, 8.045, 13.603], [8.874, 3.632, 6.384], [10.361, 4.846, 8.559], [5.505, 5.054, 15.607], [3.841, 4.795, 5.862], [1.033, 4.197, 7.645], [7.846, 0.888, 6.973], [8.248, 1.119, 10.008], [4.299, 9.485, 10.153], [4.77, 3.497, 5.463], [7.227, 5.776, 11.654], [9.844, 1.084, 9.854], [3.208, 9.124, 11.267], [8.081, 8.376, 6.958], [1.217, 0.791, 8.295], [8.499, 4.83, 11.842], [1.856, 8.238, 7.476], [7.138, 10.487, 14.279], [0.465, 0.021, 9.488], [8.982, 2.022, 6.677], [10.392, 9.069, 8.928], [5.851, 4.979, 11.855], [5.35, 8.262, 10.052], [7.366, 7.056, 12.654], [2.26, 1.358, 7.193], [3.602, 4.779, 7.462], [3.718, 9.927, 8.686], [0.717, 7.833, 14.13], [2.317, 4.683, 5.27], [7.965, 2.679, 10.398], [4.953, 0.866, 12.175], [7.567, 8.204, 8.517], [1.594, 2.268, 6.044], [10.159, 4.002, 5.432], [4.715, 6.122, 5.541], [6.066, 3.047, 6.346], [0.892, 6.226, 14.137], [5.066, 0.311, 10.675], [0.318, 7.854, 7.952], [0.245, 6.421, 8.725], [1.08, 10.284, 10.986], [8.157, 9.908, 6.417], [3.393, 0.624, 12.732], [4.162, 3.597, 8.404], [9.955, 2.666, 12.13], [8.043, 7.567, 14.03], [7.372, 3.883, 5.822], [3.384, 2.216, 8.005], [7.768, 0.681, 8.559], [3.17, 9.232, 7.309], [5.41, 7.195, 6.55], [4.152, 3.885, 10.036], [7.198, 6.343, 10.157], [2.108, 9.977, 12.263], [5.585, 6.609, 8.066], [2.811, 0.039, 6.416], [5.296, 2.432, 12.031], [9.612, 7.793, 6.831], [8.996, 4.578, 7.707], [4.389, 8.449, 6.619], [5.712, 3.369, 7.918], [7.276, 8.88, 14.566], [4.148, 10.423, 23.301], [1.426, 10.162, 17.924], [5.621, 10.424, 21.916], [4.078, 5.805, 17.153], [2.856, 8.681, 23.674], [8.141, 6.922, 21.722], [3.396, 8.653, 18.107], [0.103, 6.898, 19.114], [9.95, 1.897, 13.923], [8.144, 3.423, 21.723], [2.091, 6.165, 17.743], [4.149, 3.424, 23.304], [6.733, 5.176, 22.208], [4.401, 9.018, 20.209], [5.097, 1.037, 17.041], [5.616, 6.925, 21.914], [0.05, 1.673, 23.724], [0.049, 8.675, 23.727], [0.407, 1.421, 17.782], [4.345, 6.552, 19.187], [7.76, 3.462, 19.334], [1.172, 3.107, 14.325], [9.46, 4.755, 19.445], [2.895, 10.425, 21.716], [5.296, 8.672, 23.729], [1.596, 8.745, 20.164], [9.401, 3.423, 23.305], [9.154, 2.471, 18.266], [1.482, 5.178, 22.202], [9.156, 10.378, 18.461], [1.857, 1.756, 16.463], [7.023, 1.712, 20.16], [1.486, 1.676, 22.201], [0.365, 6.927, 21.911], [7.057, 8.478, 19.931], [6.736, 1.674, 22.209], [3.897, 1.348, 18.646], [0.02, 4.861, 16.56], [8.127, 2.417, 16.419], [8.604, 6.581, 19.701], [5.621, 3.425, 21.917], [7.039, 5.263, 20.031], [1.485, 8.676, 22.2], [0.37, 10.426, 21.911], [0.047, 5.175, 23.727], [5.294, 5.175, 23.73], [8.588, 3.152, 14.67], [2.87, 3.219, 19.477], [9.398, 6.924, 23.304], [8.147, 10.418, 21.724], [1.849, 5.089, 20.067], [0.937, 8.502, 15.605], [8.11, 6.411, 15.108], [7.463, 10.436, 19.351], [2.893, 3.426, 21.72], [9.403, 10.422, 23.303], [8.107, 5.176, 23.678], [8.11, 1.676, 23.679], [2.812, 10.271, 19.541], [2.853, 5.18, 23.673], [6.558, 2.108, 17.792], [5.929, 9.924, 18.031], [6.734, 8.674, 22.207], [2.889, 6.934, 21.718], [0.368, 3.426, 21.912], [2.857, 1.677, 23.673], [4.146, 6.926, 23.302], [5.297, 1.674, 23.73], [2.434, 7.024, 19.589], [3.531, 7.434, 15.779], [8.107, 8.674, 23.68], [2.568, 1.393, 14.756], [1.231, 3.343, 18.345], [5.793, 6.976, 17.286], [1.171, 0.476, 13.531], [2.737, 8.827, 16.37], [5.897, 0.17, 13.264], [7.581, 4.336, 17.342], [3.64, 10.362, 15.756], [8.554, 0.448, 13.675], [4.389, 2.37, 15.207], [9.817, 1.321, 16.062], [5.287, 8.194, 18.95], [9.183, 9.381, 11.91], [8.29, 7.001, 17.789], [1.129, 4.733, 15.146], [10.221, 8.586, 17.678], [7.226, 5.995, 16.661], [6.835, 0.844, 15.633], [0.51, 5.076, 18.333], [4.079, 4.077, 18.201], [2.933, 4.737, 15.595], [1.698, 1.503, 20.021], [4.353, 4.107, 14.621]]}, "structure_after_r2SCAN": {"cell_angstrom": [10.5, 10.5, 29.0], "elements": "O Si Si Si O O O Si O O O Si Si O Si O Si Si Si O Si O O Si O O O Si Si O O O O O Si O O Si O O Si O O O O Si O O Si O O O O Si O Si O O O Si Si O O Si O O O O O O O O Hf O O Hf O O O O Hf O O Hf Hf O Hf O O O Hf O Hf O O O O O Hf O Hf O O O Hf O O Hf O O Hf Hf O O Hf O O O O Hf Hf O O O O Hf O Hf O O Hf O O O Hf O O O Hf O Hf O O Hf O O O Ti O O O O O O Ti Hg O Ti Hg Ti O Ti O O O Ti", "tags": "1110001111100100011011100101100111000101100000110010101100000111001000012121221112122112221111122121211122121111212222112211112222121122222211211111111111111111111111", "positions_angstrom": [[3.628, 4.406, 12.718], [4.651, 3.916, 11.554], [6.403, 7.365, 9.227], [1.159, 3.825, 6.059], [6.919, 7.622, 6.074], [6.469, 1.469, 6.296], [10.242, 4.133, 9.989], [9.197, 3.539, 11.09], [1.59, 8.489, 13.022], [7.73, 10.473, 11.007], [9.551, 8.023, 13.628], [8.874, 3.632, 6.384], [10.361, 4.846, 8.559], [5.42, 5.018, 15.605], [3.841, 4.795, 5.862], [1.033, 4.197, 7.645], [7.846, 0.888, 6.973], [8.254, 1.116, 10.005], [4.286, 9.463, 10.154], [4.77, 3.497, 5.463], [7.246, 5.73, 11.631], [9.848, 1.071, 9.867], [3.186, 9.062, 11.249], [8.081, 8.376, 6.958], [1.217, 0.791, 8.295], [8.554, 4.836, 11.827], [1.856, 8.238, 7.476], [7.036, 10.399, 14.279], [0.471, 0.013, 9.485], [8.982, 2.022, 6.677], [10.392, 9.069, 8.928], [5.914, 4.88, 11.851], [5.366, 8.264, 10.057], [7.336, 6.998, 12.646], [2.26, 1.358, 7.193], [3.602, 4.779, 7.462], [3.718, 9.927, 8.686], [0.664, 7.81, 14.151], [2.317, 4.683, 5.27], [7.974, 2.672, 10.403], [4.874, 0.866, 12.174], [7.567, 8.204, 8.517], [1.594, 2.268, 6.044], [10.159, 4.002, 5.432], [4.715, 6.122, 5.541], [6.066, 3.047, 6.346], [0.767, 6.196, 14.236], [5.022, 0.302, 10.684], [0.318, 7.854, 7.952], [0.245, 6.421, 8.725], [1.088, 10.258, 10.968], [8.157, 9.908, 6.417], [3.332, 0.542, 12.719], [4.162, 3.597, 8.404], [9.916, 2.625, 12.175], [7.986, 7.496, 14.037], [7.372, 3.883, 5.822], [3.384, 2.216, 8.005], [7.768, 0.681, 8.559], [3.17, 9.232, 7.309], [5.41, 7.195, 6.55], [4.129, 3.93, 10.006], [7.188, 6.32, 10.147], [2.07, 9.903, 12.249], [5.585, 6.609, 8.066], [2.811, 0.039, 6.416], [5.125, 2.441, 12.026], [9.612, 7.793, 6.831], [8.996, 4.578, 7.707], [4.389, 8.449, 6.619], [5.712, 3.369, 7.918], [7.161, 8.788, 14.544], [4.179, 9.963, 23.383], [1.615, 9.695, 17.9], [5.651, 9.964, 21.998], [3.974, 5.646, 17.198], [2.886, 8.221, 23.755], [8.171, 6.462, 21.803], [4.073, 9.26, 17.894], [-0.025, 6.475, 19.291], [9.901, 1.783, 13.948], [8.174, 2.963, 21.805], [1.891, 5.846, 17.84], [4.179, 2.964, 23.385], [6.763, 4.716, 22.289], [4.558, 8.793, 20.236], [5.169, 0.533, 17.306], [5.646, 6.465, 21.996], [0.08, 1.213, 23.806], [0.079, 8.215, 23.808], [0.32, 0.977, 17.751], [4.046, 6.656, 19.034], [7.568, 3.026, 19.31], [1.114, 3.003, 14.408], [9.306, 4.31, 19.391], [2.926, 9.964, 21.797], [5.327, 8.212, 23.811], [1.714, 8.341, 20.194], [9.431, 2.963, 23.386], [8.967, 1.933, 18.302], [1.512, 4.718, 22.284], [9.577, 9.891, 18.654], [1.797, 1.322, 16.449], [7.078, 1.227, 20.198], [1.516, 1.216, 22.282], [0.395, 6.467, 21.993], [7.182, 8.064, 20.021], [6.766, 1.214, 22.291], [3.941, 1.154, 18.838], [-0.073, 4.569, 16.619], [8.006, 2.191, 16.427], [8.455, 6.162, 19.715], [5.651, 2.965, 21.998], [6.934, 4.82, 20.11], [1.515, 8.216, 22.281], [0.4, 9.965, 21.992], [0.078, 4.715, 23.808], [5.324, 4.715, 23.811], [8.556, 3.011, 14.743], [2.829, 2.808, 19.504], [9.429, 6.464, 23.385], [8.177, 9.958, 21.805], [1.686, 4.583, 20.17], [0.908, 8.538, 15.591], [8.065, 6.338, 15.111], [7.906, 9.994, 19.614], [2.924, 2.966, 21.801], [9.434, 9.962, 23.384], [8.137, 4.716, 23.759], [8.14, 1.216, 23.76], [2.906, 9.944, 19.615], [2.884, 4.72, 23.755], [6.325, 2.093, 17.79], [6.497, 9.757, 18.194], [6.764, 8.214, 22.288], [2.919, 6.473, 21.799], [0.398, 2.966, 21.993], [2.887, 1.217, 23.754], [4.176, 6.466, 23.384], [5.328, 1.214, 23.811], [2.209, 6.494, 19.731], [3.382, 7.428, 16.171], [8.137, 8.213, 23.761], [2.543, 1.349, 14.696], [1.115, 2.88, 18.386], [5.819, 6.679, 17.46], [1.115, 0.405, 13.507], [2.755, 9.034, 16.448], [5.844, 0.175, 13.242], [7.605, 4.107, 17.314], [3.78, 10.361, 15.611], [8.457, 0.376, 13.702], [4.204, 2.492, 14.818], [9.723, 1.08, 16.062], [5.378, 8.124, 18.881], [9.084, 9.323, 11.936], [8.314, 6.697, 17.797], [1.013, 4.65, 15.193], [10.368, 7.969, 17.572], [7.192, 5.749, 16.641], [6.705, 0.668, 15.686], [0.384, 4.613, 18.418], [3.878, 3.973, 18.335], [2.82, 4.745, 15.573], [1.696, 1.058, 20.108], [4.225, 4.216, 14.487]]}, "run_times": ["melt and quench of 2 cells with the learned potential PET-MAD, 64 runs (166 atoms): 3,304 to 5,383 s each on 4 vCPUs (AMD EPYC, Intel Xeon).", "r²SCAN relaxation, 123 runs (166 atoms): 114 to 1,283 s each on 16 vCPUs (AMD EPYC, Intel Xeon).", "HSE06 single point, 4 runs (166 atoms): 434 to 530 s each on 16 vCPUs (AMD EPYC)."]}